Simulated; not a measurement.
{"formula": "C32H22O2", "space_group": "P-1", "property": "orbital make-up of the electronic states", "method": {"name": "r²SCAN+rVV10, with Löwdin's projections of the states", "program": "our DFT code", "known_error": "In our tests on 61 crystals, our DFT code and VASP agreed within 0.05 eV on a centre and 1 point on a share nine times in ten, but another choice of orbitals often changes a share by 10 to 60% of itself, and typically moves a centre by 0.1 eV, or by 0.3 for an early metal's d and 0.7 for a metal's p."}, "notes": ["Our DFT code projects the states on free atoms' orbitals, made orthogonal by Löwdin's method, and our own script averages over energy, so counts and shares are approximate.", "A shell's centre is the mean energy of the middle 80% of its filled states, over all its element's atoms, and its marks are the means around their 10% and 90% points. Its count includes its share of the bonds, so a formally empty shell has one too.", "Energies are from the valence-band top, and states are counted down to −12 eV. A shell may have gaps between its marks, so its centre is a mean and needn't be a level. Weight in a distant band can pull a mark far out, and the centre too.", "The shares of the highest filled and the lowest empty state are means over any states that are degenerate with them. Those within 0.3 eV can differ, since a flatter band nearby can outweigh that state.", "The rest of the states lies in shells that aren't named, such as most elements' outer s, or in no orbital, as between the atoms."], "caution": "Some of these results are doubtful; see the notes after them.", "structure": {"cell": {"a": 3.858, "b": 9.51, "c": 14.077, "alpha": 79.31, "beta": 87.06, "gamma": 86.11}, "sites": [["C", "2i", 0.0087, 0.1508, 0.485], ["C", "2i", 0.0331, 0.3022, 0.4683], ["C", "2i", 0.1523, 0.9216, 0.4288], ["C", "2i", 0.1645, 0.0726, 0.4137], ["C", "2i", 0.1985, 0.3733, 0.3871], ["C", "2i", 0.227, 0.4201, 0.8509], ["C", "2i", 0.2705, 0.867, 0.2628], ["C", "2i", 0.2965, 0.3715, 0.9476], ["C", "2i", 0.3092, 0.8373, 0.359], ["C", "2i", 0.3466, 0.1505, 0.3324], ["C", "2i", 0.3568, 0.831, 0.0949], ["C", "2i", 0.361, 0.296, 0.3191], ["C", "2i", 0.3629, 0.3427, 0.7819], ["C", "2i", 0.4258, 0.7841, 0.1926], ["C", "2i", 0.4227, 0.7969, 0.9226], ["C", "2i", 0.4953, 0.7538, 0.0253], ["H", "2i", 0.0806, 0.638, 0.4784], ["H", "2i", 0.0612, 0.5164, 0.829], ["H", "2i", 0.1037, 0.9592, 0.2322], ["H", "2i", 0.2137, 0.4888, 0.3758], ["H", "2i", 0.1908, 0.9272, 0.073], ["H", "2i", 0.1947, 0.4294, 1.0035], ["H", "2i", 0.3012, 0.3808, 0.7069], ["H", "2i", 0.4863, 0.0927, 0.2817], ["H", "2i", 0.4213, 0.266, 0.1252], ["H", "2i", 0.5095, 0.3521, 0.258], ["H", "2i", 0.4653, 0.7419, 0.39], ["O", "2i", 0.2109, 0.891, 0.8887]], "relaxed_in": "r²SCAN+rVV10", "starting_structure": "a measured one from the Crystallography Open Database"}, "values": {"filled_shells": {"C 2p": {"electrons_per_atom": 2.7, "centre_eV": -5.5, "lower_mark_eV": -9.8, "upper_mark_eV": -1.9}, "H 1s": {"electrons_per_atom": 0.7, "centre_eV": -6.58, "lower_mark_eV": -10.2, "upper_mark_eV": -3.6}, "O 2p": {"electrons_per_atom": 4.5, "centre_eV": -4.64, "lower_mark_eV": -7.7, "upper_mark_eV": -1.7}}, "shares_within_0.3_eV_of_the_valence_band_top_percent": {"C 2p": 97, "H 1s": 1, "the rest": 1}, "shares_within_0.3_eV_of_the_conduction_band_bottom_percent": {"C 2p": 82, "O 2p": 14, "the rest": 3}, "shares_of_the_highest_filled_state_percent": {"C 2p": 98, "H 1s": 1, "the rest": 1}, "shares_of_the_lowest_empty_state_percent": {"C 2p": 85, "O 2p": 12, "the rest": 3}}, "ground_state": {"method": "r²SCAN+rVV10", "program": "our DFT code", "energy_above_hull_meV_per_atom": 201, "magnetic_order": "none"}, "notes_on_the_results": {"notes": ["What a shell has below the lowest energy that is counted, as in the 2s bands of N, O and F, is left out, so its count can be short. That limit may run through a band here, so the marks and centres of H 1s may depend on it.", "The remaining notes are on the crystal's structure and ground state.", "Its volume ends 6% smaller than in the measured structure from which it began. The calculation leaves out thermal and zero-point expansion.", "In our tests on crystals of molecules, so narrow a gap in r²SCAN+rVV10 was typically 25 to 40% narrower than HSE06's, which may itself be too narrow."]}, "run_times": {"this_property": ["Our DFT code, r²SCAN+rVV10 single point with density of states (56 atoms, 63 k-points, 360-point k-mesh for the density of states): 3.7 min on 16 vCPUs (Intel Xeon)."]}}